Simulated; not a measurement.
{"formula": "BeCN2", "space_group": "I-42d", "property": "point defect", "of": {"defect": "Si on N's site"}, "method": {"name": "r²SCAN supercell at one k-point, searched from several starting structures in PBEsol, corrected for its size, and set against HSE06's band edges", "program": "VASP 6.6.1, with our DFT code for the band edges and the permittivity, and pydefect 0.10.1 for the correction", "known_error": "Twenty-four acceptors' levels were 0.26 eV from measured ones on average, and mostly too deep, and localised holes were up to 0.8 eV too deep; formation energies were 0.5 eV off for Schottky and Frenkel pairs, nearly all in halides, and a like calculation of neutral oxygen vacancies was 0.8 eV off."}, "notes": ["Charges from +3 to −1 were calculated, in a supercell of 128 atoms whose images lie 10.9 Å apart. There, at one mean-value k-point, away from Γ, VASP relaxed 13 defect structures with PBEsol, and then, with r²SCAN, the best at each charge that the defect held. A relaxation stops, often at its first step in the second functional, once it is predicted to gain under 4 meV more in the first or 8 meV in the second, and that gain is counted. One that runs out of steps may have up to 50 meV left. The size correction (after Kumagai and Oba) uses a static permittivity of 5.3 to 9.0 by axis.", "The remaining notes are on the crystal's structure and ground state.", "The gap in r²SCAN is typically 20 to 30% too narrow, by our tests."], "caution": "Some of these results are doubtful; see the notes after them.", "values": {"host_band_gap_eV": 5.8, "stable_charges": null, "transition_levels": [{"charges": "+3/+2", "above_valence_band_eV": 2.1, "below_conduction_band_eV": 3.7}, {"charges": "+2/+1", "above_valence_band_eV": null, "below_conduction_band_eV": null}, {"charges": "+1/0", "above_valence_band_eV": null, "below_conduction_band_eV": null}, {"charges": "0/-1", "above_valence_band_eV": 3.92, "below_conduction_band_eV": 1.89, "kind": "hole localised at the defect"}], "formation_energy_with_fermi_level_at_valence_band_top_eV": {"+3": 2.4, "+2": 4.5, "+1": null, "0": 9.28, "-1": 13.2}, "formation_energy_with_fermi_level_in_mid_gap_eV": null, "growth_for_these_energies": {"chemical_potentials_from_elements_at_0_K_eV": {"Si": -3.46, "N": -0.08}, "in_equilibrium_with": ["elemental C", "solid Be₃N₂ from the Materials Project", "solid BeSiN₂ from the Materials Project"]}, "unpaired_electrons": {"+3": 0, "+2": 1, "+1": 0, "0": 1, "-1": 0}}, "structure": {"cell": {"a": 7.723, "c": 5.052}, "sites": [["Be", "8d", 0.0525, 0.25, 0.125], ["C", "8d", 0.5625, 0.25, 0.125], ["N", "16e", 0.0708, 0.6977, 0.3977]], "relaxed_in": "r²SCAN", "starting_structure": "a guess, made by putting other elements into another crystal's structure, and relaxing or resizing it with learned potentials"}, "ground_state": {"method": "r²SCAN", "program": "our DFT code", "energy_above_hull_meV_per_atom": 61, "magnetic_order": "none"}, "notes_on_the_results": {"notes": ["Aligned by the mean electrostatic potential, HSE06's valence-band top lies 0.56 eV below r²SCAN's, and its conduction-band bottom 0.34 eV above r²SCAN's, whose gap is 4.90 eV with the supercell's settings. Unless it is said below, a deep level stays put while those edges move, so its depth changes by that edge's shift.", "The charges' crossing (+2/−1) lies 2.90 eV above the valence-band top. At the level (0/−1) the hole is localised on and around one Si (one with 2 Be and 1 C neighbours). Its energy is taken from the orbital that it empties, in the distorted cell with that orbital filled, since r²SCAN would spread it out, and moves with the valence-band top from r²SCAN to HSE06. In our tests holes that spread this far over their neighbours came out 0.2 to 0.3 eV too deep in a cell of the usual size.", "At a charge of −1, it has 1 C at 1.67 Å and 2 Be at 2.08 to 2.12 Å, where N had 1 C at 1.22 Å and 2 Be at 1.72 to 1.78 Å. At a charge of +2, with one unpaired electron and 47% of the atoms' spin on one C, it has 1 C at 1.80 Å, 2 N at 1.81 to 1.90 Å and 1 Be at 2.20 Å, where N had 1 C at 1.22 Å and 1 Be at 1.72 Å, and lies 1.1 Å off the site, and 2 Be atoms have moved 1.1 to 1.2 Å off their sites. At a charge of +3, it has 2 N at 1.78 to 1.83 Å and 1 C at 1.89 Å, where N had 1 C at 1.22 Å, and lies 1.3 Å off the site, and 2 Be atoms have moved 1.1 to 1.3 Å off their sites. At a charge of 0 the defect has the localised hole. 31% of its orbital is on one Si, with 22% on one C and 17% on one N nearby. The Si's bond to C, of 1.67 Å, lengthens by 0.04 Å, and its 2 bonds to Be, of 2.08 to 2.12 Å, lengthen by 0.02 Å.", "At a charge of +1 it or the atoms near it can rearrange, but the best such structure that was found misses being stable by 0.21 eV where it comes nearest: it has 1 C at 1.76 Å and 2 Be at 2.07 to 2.19 Å, where N had 1 C at 1.22 Å and 2 Be at 1.72 to 1.78 Å, and lies 0.4 Å off the site.", "By these energies the crystal can't form from N₂ at 1000 K and 1 bar (−1.03 eV for N), so the growth that needs the least of that gas is taken, whether or not it is the best.", "The following capture's numbers are only for information, and aren't settled, since the carrier is loosely trapped, and in GaN such a one's emission came out 0.8 eV too low. At a charge of 0 the defect can capture an electron from the conduction-band bottom, which frees 1.89 eV. The atoms then move, by 0.9 amu^½ Å in mass-weighted distance, and give 0.56 eV to phonons, so the emission peaks at 1.33 eV. Of that relaxation, 0.24 eV is the correction for the cell's size, mostly for the ions' polarisation beyond it. The motion and its forces are only those within the cell. By the forces that set off that motion, the phonons' mean energy is 131 meV, and so the Huang–Rhys factor is 4.3. That makes the band 0.64 eV wide at half its height in the cold, and 0.64 eV at 300 K. The two states' parabolas cross 0.78 eV up, which is the classical barrier to capture without light. Any error in HSE06's gap passes into these energies.", "The closed shell at a charge of +1 came out unstable beside a stable open one, from whose structure it wasn't started. So a lower form or spin of it may have been missed, and its energy and levels aren't settled. That charge may be the lowest in mid-gap, so the energy there isn't settled. By this method a hole also traps itself in the perfect crystal, by 0.51 eV, so no more than the rest of its depth binds it to the defect.", "These numbers aren't settled, and are only for information. The charges that came out stable are +3, +2, 0 and −1. With the Fermi level at the valence-band top, the formation energy came out at 7.10 eV at a charge of +1. Counted from the valence-band top, the runs put the level (+2/0) at 2.39 eV. In mid-gap the formation energy came out at 9.28 eV.", "The size correction reaches 2.3 eV, so the energy at a charge of +3 is less sure. Only the nearest neighbours are listed, so longer bonds may be left out. HSE06 often makes so wide a gap too narrow, by a few tenths of an eV or, in the widest, by over 2 eV, so levels may lie further from one edge or both than is given, and one just inside the true gap may be missed. The edges' error also passes into the formation energies of charged states, and of those with a shallow or localised carrier.", "The remaining notes are on the crystal's structure and ground state.", "The crystal lies 61 meV per atom above another structure of this formula, one from our own calculations in space group Cmc2_1."]}, "run_times": {"this_property": ["Our DFT code, r²SCAN single point (16 atoms, 81 k-points): 6 s on 4 vCPUs (AMD EPYC).", "Our DFT code, HSE06 single point with band energies (16 atoms, 45 k-points, bands at 3 k-points): 34 s on 16 vCPUs (AMD EPYC).", "Our DFT code, r²SCAN single point with band energies (16 atoms, 6×6×6 k-mesh, bands at 4 k-points): 9 s on 4 vCPUs (AMD EPYC).", "Our DFT code, r²SCAN DFPT Γ-point phonons, permittivity and Born charges with their ground state (16 atoms, 81 k-points, further k-points of its own for the field's response): 21 s on 16 vCPUs (AMD EPYC).", "pydefect, finite-size charge corrections, 19 runs: 2 to 4 s each on 4 vCPUs (AMD EPYC), summing to 52 s.", "Its runs, timed or not, include those on the perfect crystal, and any on an element, but not those behind its hull of competing phases."]}}